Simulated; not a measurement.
{"formula": "CaZn", "space_group": "Pnma", "property": "orbital make-up of the electronic states", "method": {"name": "r²SCAN, with Löwdin's projections of the states", "program": "our DFT code", "known_error": "In our tests on 61 crystals, our DFT code and VASP agreed within 0.05 eV on a centre and 1 point on a share nine times in ten, but another choice of orbitals often changes a share by 10 to 60% of itself, and typically moves a centre by 0.1 eV, or by 0.3 for an early metal's d and 0.7 for a metal's p."}, "notes": ["Our DFT code projects the states on free atoms' orbitals, made orthogonal by Löwdin's method, and our own script averages over energy, so counts and shares are approximate.", "A shell's centre is the mean energy of the middle 80% of its filled states, over all its element's atoms, and its marks are the means around their 10% and 90% points. Its count includes its share of the bonds, so a formally empty shell has one too.", "In our tests against measurement (in arXiv:1505.05245 and arXiv:2007.11150), r²SCAN put the d states of Zn and Cd 1.6 to 3.2 eV too high.", "Energies are from the Fermi level, and states are counted down to −17 eV. A shell may have gaps between its marks, so its centre is a mean and needn't be a level. Weight in a distant band can pull a mark far out, and the centre too.", "Densities of states are of both spins, and are converged to about 5%, except beside narrow peaks and in dips. Those at the Fermi level are averaged over about 0.1 eV, so beside a steep edge they take in its tail.", "The empty d shell of Ca is projected on for the shares, and not for the counts.", "The d shell of Ca is wide enough to take in part of the neighbours' states, so its weight at the Fermi level can be too high."], "caution": "Some of these results are doubtful; see the notes after them.", "values": {"filled_shells": {"Zn 3d": {"electrons_per_atom": 10.0, "centre_eV": -7.35, "lower_mark_eV": -7.7, "upper_mark_eV": -7.1}}, "states_at_the_fermi_level_per_eV_per_atom": 0.67, "mean_states_per_eV_per_atom_in_ranges_from_the_fermi_level": {"−1.5 to 0 eV": 0.51, "−0.3 to 0 eV": 0.65, "0 to 0.3 eV": 0.77, "0 to 1.5 eV": 0.77}, "shares_at_the_fermi_level_percent": {"Ca 3d": 48, "the rest": 51}, "states_at_the_fermi_level_per_eV_per_atom_of_its_element": {"Ca 3d": 0.65, "Zn 3d": 0.005}}, "structure": {"cell": {"a": 7.982, "b": 4.447, "c": 5.92}, "sites": [["Ca", "4c", 0.1785, 0.25, 0.118], ["Zn", "4c", 0.0282, 0.25, 0.6026]], "relaxed_in": "r²SCAN", "starting_structure": "a calculated one from the Open Quantum Materials Database"}, "ground_state": {"method": "r²SCAN", "program": "our DFT code", "energy_above_hull_meV_per_atom": 0, "magnetic_order": "none"}, "notes_on_the_results": {"notes": ["Within 1.5 eV of the Fermi level the density of states, per eV and atom and averaged over about 0.1 eV, is highest (0.89) at +0.90 eV. Within 1.5 eV of the Fermi level it is lowest (0.36) at −1.35 eV.", "The rest of the states lies in shells that aren't named, such as most elements' outer s, or in no orbital, as between the atoms. At the Fermi level it is so large that the named shells are a poor description. Most metals' empty p shells aren't projected on, so their neighbours' counts and shares take in part of that weight.", "The remaining notes are on the crystal's structure and ground state.", "The crystal's relaxation moved far from the starting structure."]}, "run_times": {"this_property": ["Our DFT code, r²SCAN single point with density of states, 2 runs (8 atoms, 240 k-points, 1,485-point k-mesh for the density of states): 16 to 34 s each on 16 vCPUs (Intel Xeon).", "Of these, the runs added for the analysis of the shells (methods run: r²SCAN) used 4.3 vCPU-minutes.", "Of these, the runs added for the analysis of the Fermi level (methods run: r²SCAN) used 9.1 vCPU-minutes.", "A calculation may also rest on runs that weren't added for it."]}}